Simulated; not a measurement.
{"formula": "HfZr3As4", "space_group": "P3m1", "property": "relaxed structure and formation energy", "method": {"name": "r²SCAN", "program": "dft", "known_error": "On compounds other than oxides and halides in our tests, it missed measured formation enthalpies by 0.06 eV per atom and volumes by 1.6% on average. Its competing phases and elements may have used any of our builds. Put on one zero, their energies agreed within 0.13 meV per atom in nine of ten, but about one magnetic run in fifty ended in another state."}, "notes": ["A learned potential took the relaxation's first steps, and DFT finished it. No distortion of lower symmetry was looked for, except any that an order of spins or orbitals brings, so the crystal may be unstable against one.", "The values with spin–orbit coupling rest on a further run, with no atom moved. All the others leave it out.", "The hull is built from a list of measured and predicted phases of these elements, in the same method. Most of those were relaxed by a learned potential and then loosely by DFT, which in a few left the potential's cell as it was.", "In our tests the cohesive energies of 22 transition metals missed by 0.4 eV per atom on average, and a compound carries its elements' errors in proportion.", "The states at the Fermi level are averaged over about 0.1 eV.", "A label such as Zr1 counts that element's sites, in the structure's order.", "The formation energy is relative to hcp Hf, ω-Zr (lower in r²SCAN than its usual form) and black As (not its usual form).", "Our list of phases has no other structure of this formula, so none was compared."], "structure": {"cell": {"a": 3.822, "c": 12.843}, "sites": [["Hf", "1a", 0, 0, 0], ["Zr", "1a", 0, 0, 0.2649], ["Zr", "1b", "1/3", "2/3", 0.499], ["Zr", "1b", "1/3", "2/3", 0.7667], ["As", "1a", 0, 0, 0.6332], ["As", "1b", "1/3", "2/3", 0.1299], ["As", "1c", "2/3", "1/3", 0.382], ["As", "1c", "2/3", "1/3", 0.8856]], "relaxed_in": "r²SCAN", "before_relaxation": {"source": "a calculated one from the Open Quantum Materials Database", "space_group": "P3m1", "cell": {"a": 3.827, "c": 12.913}, "sites": [["Hf", "1a", 0, 0, 0], ["Zr", "1a", 0, 0, 0.2652], ["Zr", "1b", "1/3", "2/3", 0.4989], ["Zr", "1b", "1/3", "2/3", 0.767], ["As", "1a", 0, 0, 0.6331], ["As", "1b", "1/3", "2/3", 0.1299], ["As", "1c", "2/3", "1/3", 0.3821], ["As", "1c", "2/3", "1/3", 0.8856]]}}, "values": {"formation_energy_eV_per_atom": -1.288, "energy_above_hull_meV_per_atom": 0, "cohesive_energy_eV_per_atom": 5.65, "band_gap_eV": 0.0, "states_at_fermi_level_per_eV_per_atom": 0.33, "unenhanced_sommerfeld_coefficient_mJ_per_K2_per_mol_of_atoms": 0.77, "density_g_per_cm3": 7.68, "volume_Å3_per_atom": 20.31, "magnetic_order": "none", "formation_energy_with_spin_orbit_eV_per_atom": -1.289, "band_gap_with_spin_orbit_eV": 0.0, "states_at_fermi_level_with_spin_orbit_per_eV_per_atom": 0.32, "dimensions_of_bonding": 3, "is_polar": true, "nearest_neighbours_Å": {"Hf–As": 2.65, "Zr–As": 2.67}, "neighbours": {"Hf": "6 As (3 at 2.65 and 3 at 2.77 Å) and 4 Zr (1 at 3.40 and 3 at 3.72 Å) [HfAs₆ octahedron]", "Zr1": "6 As (3 at 2.67 and 3 at 2.81 Å), 1 Hf at 3.40 Å and 9 Zr (3 at 3.73 and 6 at 3.82 Å) [ZrAs₆ octahedron]", "Zr2": "6 As (3 at 2.67 and 3 at 2.80 Å) and 10 Zr (1 at 3.44, 3 at 3.73 and 6 at 3.82 Å) [ZrAs₆ octahedron]", "Zr3": "6 As (3 at 2.68 and 3 at 2.79 Å), 1 Zr at 3.44 Å and 3 Hf at 3.72 Å [ZrAs₆ octahedron]", "As1": "6 Zr (3 at 2.79 and 3 at 2.80 Å)", "As2": "3 Hf at 2.77 Å and 3 Zr at 2.81 Å", "As3": "6 Zr at 2.67 Å", "As4": "3 Hf at 2.65 Å and 3 Zr at 2.68 Å"}, "shortest_distances_of_other_pairs_Å": {"Hf–Hf": 3.82}, "lowest_mixture_of_other_formulas": [{"formula": "ZrAs", "space_group": "P6_3/mmc", "share_of_atoms": 0.75, "formation_energy_eV_per_atom": -1.332, "structure_is_from": "the Materials Project"}, {"formula": "HfAs", "space_group": "P6_3/mmc", "share_of_atoms": 0.25, "formation_energy_eV_per_atom": -1.151, "structure_is_from": "the Materials Project"}], "energy_above_that_mixture_meV_per_atom": -2}, "notes_on_the_results": {"notes": ["Through its 6 As, Hf shares a face with 1 Zr, edges with 6 Hf and 3 Zr, and corners with 9 Zr. Through its 6 As, Zr1 shares a face with 1 Hf, edges with 9 Zr, and corners with 6 Hf and 3 Zr (Zr–As–Zr 180°). Through its 6 As, Zr2 shares a face with 1 Zr, edges with 9 Zr, and corners with 9 Zr (Zr–As–Zr 134 to 180°). Through its 6 As, Zr3 shares a face with 1 Zr, edges with 3 Hf and 6 Zr, and corners with 3 Hf and 6 Zr (Zr–As–Zr 134°).", "The relaxed crystal is itself among the listed phases, one from OQMD.", "No lower state came from starting with parallel spins."]}, "run_times": {"relaxation_and_ground_state": ["The learned potential PET-MAD, first guess at the structure, which DFT may not use (8 atoms): 12 s on 4 vCPUs (AMD EPYC).", "r²SCAN single point, 5 runs (8 atoms): from 11 s (225 k-points, light settings) to 29 s (676 k-points) on 4 vCPUs (AMD EPYC), summing to 88 s.", "r²SCAN relaxation (8 atoms, 300 k-points, 5 steps): 10 s on 16 vCPUs (AMD EPYC).", "r²SCAN single point with band energies (8 atoms, 300 k-points, bands at 178 k-points): 13 s on 16 vCPUs (AMD EPYC).", "r²SCAN single point with density of states (8 atoms, 144 k-points, 1,152-point k-mesh for the density of states): 23 s on 4 vCPUs (AMD EPYC).", "r²SCAN+SOC single point with density of states (8 atoms, 144 k-points, 1,152-point k-mesh for the density of states): 25 s on 16 vCPUs (AMD EPYC).", "Together these used 21 vCPU-minutes."]}}